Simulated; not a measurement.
{"formula": "Ag2AlBS4", "space_group": "I-4", "property": "effective masses", "method": {"name": "r²SCAN without spin–orbit coupling or phonons, as the bare bands' conductivity masses, averaged over each edge's carriers at 300 K", "program": "The DFT code and BoltzTraP2 26.3.1", "known_error": "In our tests against HSE06 with spin–orbit coupling, r²SCAN's mean masses were 8% off for the electrons of 12 semiconductors and 13% off for the holes of nine, which were mostly too light."}, "notes": ["A carrier's mass is the harmonic mean over directions.", "The distance to the next band is the least at one k-point, among the states within 0.1 eV of the edge.", "Coordinates of k are in the reciprocal axes of the conventional cell.", "The remaining notes are on the crystal's structure and ground state.", "r²SCAN puts Cu's and Ag's filled d levels too high, so such a compound's gap is typically 0.6 to 1.1 eV too narrow, and can close."], "values": {"electron_mass_mₑ": 0.27, "electron_masses_by_direction_mₑ": {"in the ab plane": 0.27, "along c": 0.28}, "electron_density_of_states_mass_mₑ": 0.26, "effective_density_of_conduction_states_at_300_K_per_cm3": 3.3e+18, "conduction_bottom_at": "Γ", "distance_to_the_next_conduction_band_eV": 0.12, "hole_mass_mₑ": 1.1, "hole_masses_by_direction_mₑ": {"in the ab plane": 0.92, "along c": 2.3}, "hole_density_of_states_mass_mₑ": 2.8, "effective_density_of_valence_states_at_300_K_per_cm3": 1.2e+20, "valence_top_at": "near k = (0.58, 0.03, 0.01)", "distance_to_the_next_valence_band_eV": 0.37}, "structure": {"cell": {"a": 5.591, "c": 9.542}, "sites": [["Ag", "2a", 0, 0, 0], ["Ag", "2c", 0, 0.5, 0.25], ["Al", "2b", 0, 0, 0.5], ["B", "2d", 0, 0.5, 0.75], ["S", "8g", 0.1821, 0.2784, 0.6353]], "relaxed_in": "r²SCAN", "starting_structure": "a calculated one from the Alexandria database"}, "ground_state": {"method": "r²SCAN", "program": "dft", "energy_above_hull_meV_per_atom": 27, "magnetic_order": "none"}, "run_times": {"this_property": ["r²SCAN single point with band energies, 3 runs (8 atoms, 4×4×4 k-mesh): from 4 s (bands at 1 k-point) to 10 s (bands at 67 k-points) on 4 vCPUs (AMD EPYC), summing to 21 s.", "r²SCAN single point with band energies, 4 runs (8 atoms, 4×4×4 k-mesh): from 14 s to 19 s (both of those: bands at 320 k-points) on 16 vCPUs (Intel Xeon), summing to 68 s.", "BoltzTraP2, band interpolation and Boltzmann transport (8 atoms, 5 bands, 621 irreducible k-points): 31 s on 4 vCPUs (Intel Xeon).", "Together these used 22 vCPU-minutes."]}}